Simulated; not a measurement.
{"formula": "Mg3Cr3O8", "space_group": "R-3m", "property": "orbital make-up of the electronic states", "method": {"name": "r²SCAN+U (U = 1 eV on Cr), with Löwdin's projections of the states", "program": "our DFT code", "known_error": "In our tests on eleven compounds of Cr to Ni, VASP's U, which acts on other orbitals than our DFT code's, gave the d states 1 to 9 points more of the valence edge, in one made the lowest empty state another band's, and moved the d states' centre up by up to 0.4 eV and the anion's p down by up to 0.6 in the five where those were compared, while another choice of orbitals often changes a share by 10 to 60% of itself."}, "notes": ["Our DFT code projects the states on free atoms' orbitals, made orthogonal by Löwdin's method, and our own script averages over energy, so counts and shares are approximate.", "A shell's centre is the mean energy of the middle 80% of its filled states, over all its element's atoms, and its marks are the means around their 10% and 90% points. Its count includes its share of the bonds, so a formally empty shell has one too.", "What a shell has below the lowest energy that is counted, as in the 2s bands of N, O and F, is left out, so its count can be short.", "Energies are from the Fermi level, and states are counted down to −12 eV. A shell may have gaps between its marks, so its centre is a mean and needn't be a level. Weight in a distant band can pull a mark far out, and the centre too.", "The U lowers the filled states of the shell that it acts on and raises the empty ones, so these figures depend on its size.", "Densities of states are of both spins, and are converged to about 5%, except beside narrow peaks and in dips. Those at the Fermi level are averaged over about 0.1 eV, so beside a steep edge they take in its tail.", "The rest of the states lies in shells that aren't named, such as most elements' outer s, or in no orbital, as between the atoms. Most metals' empty p shells aren't projected on, so their neighbours' counts and shares take in part of that weight.", "The remaining notes are on the crystal's structure and ground state.", "r²SCAN+U can choose the wrong magnetic order, or give one to a crystal that really has none."], "caution": "The crystal's structure or ground state is in some doubt; see the notes after the results.", "structure": {"cell": {"a": 5.9, "c": 14.407}, "sites": [["Mg", "3a", 0, 0, 0], ["Mg", "6c", 0, 0, 0.3789], ["Cr", "9d", 0.5, 0, 0.5], ["O", "6c", 0, 0, 0.2405], ["O", "18h", 0.1531, 0.8469, 0.0924]], "relaxed_in": "r²SCAN+U (U = 1 eV on Cr)", "starting_structure": "a calculated one from the Alexandria database"}, "values": {"filled_shells": {"Cr 3d": {"electrons_per_atom": 4.0, "centre_eV": -2.63, "lower_mark_eV": -5.5, "upper_mark_eV": -0.4}, "O 2p": {"electrons_per_atom": 5.2, "centre_eV": -3.49, "lower_mark_eV": -5.3, "upper_mark_eV": -1.6}}, "states_at_the_fermi_level_per_eV_per_atom": 0.12, "mean_states_per_eV_per_atom_in_ranges_from_the_fermi_level": {"−1.5 to 0 eV": 0.38, "−0.3 to 0 eV": 0.27, "0 to 0.3 eV": 0.17, "0 to 1.5 eV": 0.048}, "shares_at_the_fermi_level_percent": {"Cr 3d": 63, "O 2p": 31, "the rest": 7}, "states_at_the_fermi_level_per_eV_per_atom_of_its_element": {"Cr 3d": 0.36, "O 2p": 0.066}}, "ground_state": {"method": "r²SCAN+U", "program": "our DFT code", "energy_above_hull_meV_per_atom": 19, "magnetic_order": "ferromagnetic"}, "notes_on_the_results": {"notes": ["Within 1.5 eV of the Fermi level the density of states, per eV and atom and averaged over about 0.1 eV, is highest (0.68) at −0.80 eV. It stays above half of that from −1.03 to −0.18 eV. Within 1.5 eV of the Fermi level it is lowest (0.000) at the upper end of that range.", "The remaining notes are on the crystal's structure and ground state.", "The electrons with a U may settle in several states, and this is the lowest that a search found in this cell.", "The crystal comes out as a metal with its U, which suits insulators: a U favours moments, and an order of charges or orbitals that would open a gap can be missed."]}, "run_times": {"this_property": ["Our DFT code, r²SCAN+U single point with density of states (14 atoms, 8×8×8 k-mesh, 14×14×14 k-mesh for the density of states, spin-polarised): 47 s on 16 vCPUs (AMD EPYC)."]}}